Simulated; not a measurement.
{"formula": "Pt2Ga", "space_group": "P6_3/mmc", "property": "orbital make-up of the electronic states", "method": {"name": "r²SCAN, with Löwdin's projections of the states", "program": "our DFT code", "known_error": "In our tests on 61 crystals, our DFT code and VASP agreed within 0.05 eV on a centre and 1 point on a share nine times in ten, but another choice of orbitals often changes a share by 10 to 60% of itself, and typically moves a centre by 0.1 eV, or by 0.3 for an early metal's d and 0.7 for a metal's p."}, "notes": ["Our DFT code projects the states on free atoms' orbitals, made orthogonal by Löwdin's method, and our own script averages over energy, so counts and shares are approximate.", "A shell's centre is the mean energy of the middle 80% of its filled states, over all its element's atoms, and its marks are the means around their 10% and 90% points. Its count includes its share of the bonds, so a formally empty shell has one too.", "Energies are from the Fermi level, and states are counted down to −12 eV, or −17 for Ga 4s and Ga 4p. A shell may have gaps between its marks, so its centre is a mean and needn't be a level. Weight in a distant band can pull a mark far out, and the centre too.", "Densities of states are of both spins, and are converged to about 5%, except beside narrow peaks and in dips. Those at the Fermi level are averaged over about 0.1 eV, so beside a steep edge they take in its tail.", "The rest of the states lies in shells that aren't named, such as most elements' outer s, or in no orbital, as between the atoms. Most metals' empty p shells aren't projected on, so their neighbours' counts and shares take in part of that weight.", "These states are calculated without spin–orbit coupling, which would split Pt 5d."], "caution": "The crystal's structure or ground state is in some doubt; see the notes after the results.", "values": {"filled_shells": {"Pt 5d": {"electrons_per_atom": 9.0, "centre_eV": -3.35, "lower_mark_eV": -5.8, "upper_mark_eV": -1.2}, "Ga 4s": {"electrons_per_atom": 1.2, "centre_eV": -7.58, "lower_mark_eV": -9.8, "upper_mark_eV": -2.2}, "Ga 4p": {"electrons_per_atom": 2.2, "centre_eV": -4.65, "lower_mark_eV": -7.9, "upper_mark_eV": -1.2}}, "states_at_the_fermi_level_per_eV_per_atom": 0.23, "mean_states_per_eV_per_atom_in_ranges_from_the_fermi_level": {"−1.5 to 0 eV": 0.68, "−0.3 to 0 eV": 0.43, "0 to 0.3 eV": 0.2, "0 to 1.5 eV": 0.3}, "shares_at_the_fermi_level_percent": {"Pt 5d": 61, "Ga 4p": 23, "Ga 4s": 4, "the rest": 12}, "states_at_the_fermi_level_per_eV_per_atom_of_its_element": {"Pt 5d": 0.21, "Ga 4s": 0.028, "Ga 4p": 0.15}}, "structure": {"cell": {"a": 4.305, "c": 5.61}, "sites": [["Pt", "2a", 0, 0, 0], ["Pt", "2c", "1/3", "2/3", 0.25], ["Ga", "2d", "1/3", "2/3", 0.75]], "relaxed_in": "r²SCAN", "starting_structure": "a calculated one from the Alexandria database"}, "ground_state": {"method": "r²SCAN", "program": "our DFT code", "energy_above_hull_meV_per_atom": 47, "magnetic_order": "none"}, "notes_on_the_results": {"notes": ["Within 1.5 eV of the Fermi level the density of states, per eV and atom and averaged over about 0.1 eV, is highest (1.56) at the lower end of that range. Within 1.5 eV of the Fermi level it is lowest (0.20) at +0.25 eV.", "The remaining notes are on the crystal's structure and ground state.", "The crystal lies 47 meV per atom above another structure of this formula, one built by analogy with a form of Pt₂Al, in space group Pnma.", "Another structure of this formula, a measured one (COD 1523391) in space group Pmma, lies 44 meV per atom below the crystal."]}, "run_times": {"this_property": ["Our DFT code, r²SCAN single point with density of states (6 atoms, 700 k-points, 3,888-point k-mesh for the density of states): 27 s on 4 vCPUs (Intel Xeon)."]}}